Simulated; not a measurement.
{"formula": "Mo4GaGeC2", "space_group": "P-6m2", "property": "optical response and colour of a metal", "method": {"name": "r²SCAN", "program": "dft", "known_error": "In our tests on 21 metals, its reflectance near 633 nm missed the measured one by 4 percentage points in the median, but by 19 to 28 in copper, TiN and AuAl₂, and in an earlier test by 38 in VN."}, "notes": ["The spectrum is that of independent particles, without local fields or spin–orbit coupling. The free electrons' damping isn't calculated, but taken as 0.1 eV. The transitions between bands are smeared by 0.1 eV, and their lifetimes, which would smooth peaks and dips, are left out.", "A reflectance is a flat surface's at normal incidence, and the colour is that of its mirror reflection in daylight. They and ε are means over polarisations. The film is free-standing and has that mean ε, and the sunlight is AM1.5G. The sphere is far smaller than the wavelength, and a value for a range is a mean over photon energy. The dip is the lowest clear local minimum from 390 to 750 nm, and its place is only rough.", "The lowest plasmon is taken as the first energy at which ε₁ rises through zero with an ε₂ under 2, or under 5 if that zero is sharp. The strongest peak of energy loss can lie far higher. Over 8 eV ε₁ often grazes zero, so the plasmon can be many eV wide, and another zero could have counted. Its energy hasn't been tested against measurement."], "values": {"unscreened_plasma_energy_of_free_electrons_eV": 5.06, "least_unscreened_plasma_energy_over_polarisations_eV": 3.41, "polarisation_of_plasmon_and_onset": "across c", "lowest_plasmon_eV": 22.73, "interband_onset_eV": null, "reflectance_percent": {"450 nm": 48, "550 nm": 53, "633 nm": 60, "650 nm": 60}, "permittivity_at_633_nm": {"ε1": -3.8, "ε2": 20}, "dip_in_reflectance": {"wavelength_nm": 490, "reflectance_percent": 44}, "interband_ε2": {"0.5 eV": 60, "0.75 eV": 40, "1 eV": 32, "1.25 eV": 28, "1.5 eV": 36, "2 eV": 20, "3 eV": 15, "5 eV": 10}, "plasmonic_quality_−ε1/ε2_at_633_nm": 0.19, "colour_CIELAB": {"L*": 78, "a*": 7, "b*": 6, "C*": 9}, "sunlight_absorbed_by_an_opaque_piece_percent": 40, "daylight_through_a_10_nm_film_percent": 26, "width_of_hyperbolic_range_eV": 0.0, "absorption_of_a_small_sphere_in_water_um2_per_um3": {"400 to 700 nm": 14, "700 to 1350 nm": 4.5}, "mean_interband_ε2_from_800_to_2500_nm": 36}, "structure": {"cell": {"a": 3.103, "c": 12.739}, "sites": [["Mo", "2g", 0, 0, 0.3435], ["Mo", "2h", "1/3", "2/3", 0.1653], ["Ga", "1a", 0, 0, 0], ["Ge", "1d", "1/3", "2/3", 0.5], ["C", "2i", "2/3", "1/3", 0.253]], "relaxed_in": "r²SCAN", "starting_structure": "a calculated one from the Open Quantum Materials Database"}, "ground_state": {"method": "r²SCAN", "program": "dft", "energy_above_hull_meV_per_atom": 72, "magnetic_order": "none"}, "notes_on_the_results": {"notes": ["The free electrons' plasma energy is 5.06 eV (5.7 across c and 3.4 along c). The plasmon is given for light polarised across c, where the crystal conducts best. That polarisation's ε₁ first rises through zero at 1.30 eV, but with an ε₂ of 26 that is too damped to count as a plasmon. The lowest zero that is sharp, or has little loss, is the plasmon at 22.73 eV.", "Up to 8 eV, the mean ε₂ of the transitions between bands has a local peak of 14 at 6.2 eV. For light polarised across c, the ε₂ of the transitions between bands is already over 1 at 0.3 eV, the lowest energy that is looked at, so no onset is given. A clear window, in which it stays under 1 just above the plasmon, is looked for only where the plasmon lies under 5 eV.", "At 633 nm, by axis, ε is −9.2 + 20i across c and 7.0 + 21i along c. Depending on the polarisation, it reflects 64% across c and 51% along c, a contrast of 13 points.", "Between 0.5 and 5 eV, a small sphere of it in water absorbs with its most prominent peak at 2.32 eV, where its cross-section for each volume is 19 μm² per μm³ and ε is −0.95 + 10i. By 5 eV that cross-section has risen further, to 42. The sphere's plasmon needs ε₁ near −3.5 and a small ε₂.", "From 2.74 eV to 3.23 eV, ε₁ is negative for one polarisation and positive for another, and that is the widest of several such stretches. But to count as hyperbolic it has to be larger in size than ε₂ in both, and no such range is 0.05 eV wide. Within that stretch it comes nearest at 2.90 eV, where ε is 4.1 + 17i across c and −4.3 + 18i along c."]}, "run_times": {"this_property": ["r²SCAN single point with independent-particle optics (8 atoms, 784 k-points, 102 bands, k·p interpolation between the k-points): 80 s on 4 vCPUs (AMD EPYC)."]}}